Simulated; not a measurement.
{"formula": "NbSe2", "space_group": "P-6m2", "property": "relaxed structure and formation energy", "method": {"name": "r²SCAN+rVV10", "program": "dft", "known_error": "On layered crystals in our tests, it missed measured formation enthalpies by 0.08 eV per atom and volumes by 1.9% on average. Its competing phases and elements may have used any of our builds. Put on one zero, their energies agreed within 0.13 meV per atom in nine of ten, but about one magnetic run in fifty ended in another state."}, "notes": ["The hull is built from a list of measured and predicted phases of these elements, in the same method. Most of those were relaxed by a learned potential and then loosely by DFT, which in a few left the potential's cell as it was.", "In our tests the cohesive energies of 22 transition metals missed by 0.4 eV per atom on average, and a compound carries its elements' errors in proportion.", "The states at the Fermi level are averaged over about 0.1 eV.", "A label such as Nb1 counts that element's sites, in the structure's order.", "The formation energy is relative to bcc Nb and trigonal Se.", "r²SCAN+rVV10 can give a metal moments that are too large, or that the real one lacks, and can choose the wrong order."], "caution": "Some of these results are doubtful; see the notes after them.", "structure": {"cell": {"a": 3.479, "c": 25.652}, "sites": [["Nb", "1a", 0, 0, 0], ["Nb", "1d", "1/3", "2/3", 0.5], ["Nb", "2i", "2/3", "1/3", 0.2521], ["Se", "2g", 0, 0, 0.1877], ["Se", "2g", 0, 0, 0.4351], ["Se", "2h", "1/3", "2/3", 0.3164], ["Se", "2i", "2/3", "1/3", 0.065]], "relaxed_in": "r²SCAN+rVV10", "before_relaxation": {"source": "a calculated one from the Open Quantum Materials Database", "space_group": "Amm2", "cell": {"a": 26.397, "b": 3.474, "c": 6.008}, "sites": [["Nb", "2a", 0, 0, 0], ["Nb", "2b", 0.5, 0, 0.444], ["Nb", "4c", 0.2402, 0, 0.6676], ["Se", "4c", 0.0635, 0, 0.3342], ["Se", "4c", 0.1765, 0, 0.0009], ["Se", "4c", 0.3039, 0, 0.3342], ["Se", "4c", 0.4362, 0, 0.7764]]}}, "values": {"formation_energy_eV_per_atom": -0.984, "energy_above_hull_meV_per_atom": 25, "cohesive_energy_eV_per_atom": 5.04, "band_gap_eV": 0.0, "states_at_fermi_level_per_eV_per_atom": 0.56, "unenhanced_sommerfeld_coefficient_mJ_per_K2_per_mol_of_atoms": 1.33, "density_g_per_cm3": 6.2, "volume_Å3_per_atom": 22.4, "magnetic_order": "ferromagnetic", "kind_of_order_is_decided_in_this_method": false, "dimensions_of_bonding": 2, "is_polar": false, "nearest_neighbours_Å": {"Nb–Se": 2.6}, "neighbours": {"Nb1, Nb2 and Nb3": "6 Se at 2.60 to 2.61 Å and 6 Nb at 3.48 Å", "Se1, Se2, Se3 and Se4": "3 Nb at 2.60 to 2.61 Å"}, "lowest_mixture_of_other_formulas": [{"formula": "Nb7Se12", "space_group": "C2/m", "share_of_atoms": 0.704, "formation_energy_eV_per_atom": -1.029, "structure_is_by_analogy": true}, {"formula": "NbSe3", "space_group": "P2_1/m", "share_of_atoms": 0.296, "formation_energy_eV_per_atom": -0.801, "structure_is_from": "the Materials Project"}], "energy_above_that_mixture_meV_per_atom": -23}, "measured": ["Measured on NbSe2 (P63/mmc): Sommerfeld coefficient 6.83 mJ/(K²·mol of atoms).", "Measured on NbSe2 (2H, P63/mmc): Sommerfeld coefficient 6.17 mJ/(K²·mol of atoms).", "Measured: band gap 0 eV (a metal, no gap).", "Measured: density 6.28 g/cm³ (layered hexagonal).", "Measured: volume 22.24 Å³/atom (diffraction).", "Measured: volume 21.56 Å³/atom (diffraction)."], "notes_on_the_results": {"notes": ["DFT reaches this structure both by itself and after a learned potential has taken the relaxation's first steps. No distortion of lower symmetry was looked for, except any that an order of spins or orbitals brings, so the crystal may be unstable against one.", "The crystal's relaxation began in space group Amm2 with 12 atoms in the primitive cell, and ended within 0.03 Å of the higher symmetry of space group P-6m2.", "Through its 6 Se, each Nb shares edges with 6 Nb.", "The strongest bonds, judged by their lengths, form layers, and the shortest contact between those is Se–Se at 3.65 Å.", "The crystal lies 25 meV per atom above another structure of this formula, a measured one (COD 1539310) in space group P6_3/mmc. That structure has a formation energy of −1.009 eV per atom and 22.5 Å³ per atom, and is listed with 6 atoms in its primitive cell. On its own mesh of k-points, that structure's gap is zero in r²SCAN+rVV10 (a full calculation may find another magnetic order, and a gap that differs by about 1 eV).", "The magnetic order is undecided, since the lowest states are too close to rank with confidence."]}, "run_times": {"relaxation_and_ground_state": ["The learned potential PET-MAD, first guess at the structure, which DFT may not use (12 atoms): 16 s on 4 vCPUs (AMD EPYC).", "r²SCAN+rVV10 single point, 3 runs (12 atoms): from 20 s (192 k-points, light settings) to 29 s (49 k-points, spin-polarised) on 4 vCPUs (AMD EPYC), summing to 77 s.", "r²SCAN+rVV10 single point, 10 runs (spin-polarised, light settings): from 18 s (12 atoms, 192 k-points) to 4.7 min (48 atoms, 72 k-points) on 16 vCPUs, summing to 18 min.", "r²SCAN+rVV10 relaxation, 9 runs: from 29 s (12 atoms, 64 k-points, spin-polarised, 5 steps) to 2.5 min (24 atoms, 196 k-points, spin-polarised, 4 steps) on 16 vCPUs, summing to 12 min.", "r²SCAN+rVV10 single point (48 atoms, 72 k-points, spin-polarised, light settings): 47 min on 16 vCPUs (Intel Xeon).", "r²SCAN+rVV10 single point with band energies (12 atoms, 392 k-points, bands at 234 k-points, spin-polarised): 63 s on 16 vCPUs (AMD EPYC).", "Together these used 21 vCPU-hours."]}}